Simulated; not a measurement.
{"formula": "Na2AgOsCl8", "space_group": "P2/m", "property": "band gap", "method": {"name": "HSE06, without phonons or spin–orbit coupling", "program": "dft", "known_error": "In our one test on a magnet of a 4d or 5d metal HSE06's gap was about 2 eV wider than the measured one, and in 44 magnetic insulators of 3d metals it missed by 0.7 eV on average."}, "notes": ["Whether the gap is direct is judged in the zone of the magnetic cell, which is twice as large as the crystal's primitive cell and folds its bands.", "HSE06 with spin–orbit coupling isn't set up here for magnets.", "Spin–orbit coupling, which is left out, may change this gap.", "The remaining notes are on the crystal's structure and ground state.", "The ground state's two gaps alone don't show whether spin–orbit coupling has inverted the bands.", "The magnetic orders were compared without spin–orbit coupling, which is strong on Os, and can change which is lowest.", "r²SCAN+rVV10 can choose the wrong magnetic order, or give one to a crystal that really has none."], "values": {"band_gap_eV": 0.42, "gap_type": "indirect, but nearly direct", "least_direct_gap_eV": 0.43, "band_gap_with_spin_orbit_eV": null}, "structure": {"cell": {"a": 5.791, "b": 8.15, "c": 6.169, "beta": 93.08}, "sites": [["Na", "2i", 0, 0.2432, 0], ["Ag", "1g", 0.5, 0, 0.5], ["Os", "1h", 0.5, 0.5, 0.5], ["Cl", "2m", 0.2393, 0, 0.1858], ["Cl", "2n", 0.2678, 0.5, 0.1813], ["Cl", "4o", 0.2755, 0.2949, 0.6392]], "relaxed_in": "r²SCAN+rVV10", "starting_structure": "a calculated one from the Alexandria database"}, "ground_state": {"method": "r²SCAN+rVV10", "program": "dft", "energy_above_hull_meV_per_atom": 52, "band_gap_eV": 0.14, "band_gap_with_spin_orbit_eV": 0.06, "magnetic_order": "antiferromagnetic"}, "run_times": {"this_property": ["HSE06 single point with band energies, 3 runs (24 atoms, 16 k-points, spin-polarised): from 48 s to 58 s (both of those: bands at 4 k-points) on 32 vCPUs (Intel Xeon), summing to 2.6 min.", "PBEsol+U single point, 6 runs (24 atoms, 6 k-points, spin-polarised): 10 to 12 s each on 4 vCPUs, summing to 70 s.", "PBEsol+U search for the lowest filling of the orbitals (24 atoms, 6 k-points, spin-polarised, light settings): 66 s on 4 vCPUs (Intel Xeon).", "Together these used 94 vCPU-minutes."]}}